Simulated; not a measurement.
{"formula": "Ta5Mo4Zn", "space_group": "P4/mmm", "property": "relaxed structure and formation energy", "method": {"name": "r²SCAN", "program": "dft", "known_error": "On alloys and other crystals with few anions or none in our tests, it missed measured formation enthalpies by 0.05 eV per atom and volumes by 1.5% on average. Its competing phases and elements may have used any of our builds. Put on one zero, their energies agreed within 0.13 meV per atom in nine of ten, but about one magnetic run in fifty ended in another state."}, "notes": ["A learned potential took the relaxation's first steps, and DFT finished it. No distortion of lower symmetry was looked for, except any that an order of spins or orbitals brings, so the crystal may be unstable against one.", "The values with spin–orbit coupling rest on a further run, with no atom moved. All the others leave it out.", "The hull is built from a list of measured and predicted phases of these elements, in the same method. Most of those were relaxed by a learned potential and then loosely by DFT, which in a few left the potential's cell as it was.", "In our tests the cohesive energies of 22 transition metals missed by 0.4 eV per atom on average, and a compound carries its elements' errors in proportion.", "The states at the Fermi level are averaged over about 0.1 eV.", "A label such as Ta1 counts that element's sites, in the structure's order.", "The formation energy is relative to bcc Ta, bcc Mo and hcp Zn.", "Our list of phases has no other structure of this formula, so none was compared."], "values": {"formation_energy_eV_per_atom": -0.156, "energy_above_hull_meV_per_atom": 33, "cohesive_energy_eV_per_atom": 6.53, "band_gap_eV": 0.0, "states_at_fermi_level_per_eV_per_atom": 0.61, "unenhanced_sommerfeld_coefficient_mJ_per_K2_per_mol_of_atoms": 1.44, "density_g_per_cm3": 13.62, "volume_Å3_per_atom": 16.5, "magnetic_order": "none", "formation_energy_with_spin_orbit_eV_per_atom": -0.165, "band_gap_with_spin_orbit_eV": 0.0, "states_at_fermi_level_with_spin_orbit_per_eV_per_atom": 0.6, "dimensions_of_bonding": 3, "is_polar": false, "nearest_neighbours_Å": {"Ta–Mo": 2.74, "Ta–Zn": 2.76}, "neighbours": {"Ta1": "8 Mo at 2.79 Å and 6 Ta (2 at 3.19 and 4 at 3.24 Å)", "Ta2": "8 Mo (4 at 2.80 and 4 at 2.81 Å) and 6 Ta (1 at 3.11, 1 at 3.19 and 4 at 3.24 Å)", "Ta3": "4 Mo at 2.74 Å, 4 Zn at 2.76 Å and 6 Ta (1 at 3.06, 1 at 3.11 and 4 at 3.24 Å)", "Mo1": "8 Ta (4 at 2.79 and 4 at 2.80 Å) and 6 Mo (1 at 3.19, 1 at 3.22 and 4 at 3.24 Å)", "Mo2": "8 Ta (4 at 2.74 and 4 at 2.81 Å), 1 Zn at 3.03 Å and 5 Mo (1 at 3.22 and 4 at 3.24 Å)", "Zn": "8 Ta at 2.76 Å, 2 Mo at 3.03 Å and 4 Zn at 3.24 Å"}, "lowest_mixture_of_other_formulas": [{"formula": "TaMo", "space_group": "Pm-3m", "share_of_atoms": 0.743, "formation_energy_eV_per_atom": -0.199, "structure_is_from": "OQMD"}, {"formula": "Ta6Zn7", "space_group": "R-3m", "share_of_atoms": 0.186, "formation_energy_eV_per_atom": -0.154, "structure_is_from": "the Materials Project"}, {"formula": "Ta3Mo2", "space_group": "R-3m", "share_of_atoms": 0.071, "formation_energy_eV_per_atom": -0.177, "structure_is_from": "Alexandria"}], "energy_above_that_mixture_meV_per_atom": 33}, "structure": {"cell": {"a": 3.245, "c": 15.674}, "sites": [["Ta", "1a", 0, 0, 0], ["Ta", "2g", 0, 0, 0.2038], ["Ta", "2g", 0, 0, 0.4022], ["Mo", "2h", 0.5, 0.5, 0.1018], ["Mo", "2h", 0.5, 0.5, 0.3069], ["Zn", "1d", 0.5, 0.5, 0.5]], "relaxed_in": "r²SCAN", "before_relaxation": {"source": "a calculated one from the Alexandria database", "space_group": "P4/mmm", "cell": {"a": 3.26, "c": 15.781}, "sites": [["Ta", "1a", 0, 0, 0], ["Ta", "2g", 0, 0, 0.2036], ["Ta", "2g", 0, 0, 0.402], ["Mo", "2h", 0.5, 0.5, 0.1015], ["Mo", "2h", 0.5, 0.5, 0.3064], ["Zn", "1d", 0.5, 0.5, 0.5]]}}, "notes_on_the_results": {"notes": ["No lower state came from starting with parallel or opposed spins."]}, "run_times": {"relaxation_and_ground_state": ["The learned potential PET-MAD, first guess at the structure, which DFT may not use (10 atoms): 13 s on 4 vCPUs (AMD EPYC).", "r²SCAN single point, 9 runs (10 atoms): from 10 s (50 k-points, spin-polarised) to 25 s (256 k-points, spin-polarised, light settings) on 4 vCPUs (AMD EPYC), summing to 2.6 min.", "r²SCAN single point, 2 runs (20 atoms, 128 k-points, spin-polarised, light settings): 15 to 16 s each on 16 vCPUs (AMD EPYC).", "r²SCAN relaxation (10 atoms, 256 k-points, 5 steps): 9 s on 16 vCPUs (AMD EPYC).", "r²SCAN single point with band energies (10 atoms, 288 k-points, bands at 141 k-points): 9 s on 16 vCPUs (AMD EPYC).", "r²SCAN single point with density of states (10 atoms, 162 k-points, 1,296-point k-mesh for the density of states): 18 s on 4 vCPUs (AMD EPYC).", "r²SCAN+SOC single point with density of states (10 atoms, 162 k-points, 1,296-point k-mesh for the density of states): 12 s on 16 vCPUs (AMD EPYC).", "Together these used 29 vCPU-minutes."]}}